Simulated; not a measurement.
{"formula": "Ti6CoNi", "space_group": "I4/mmm", "property": "altermagnetism and spin splitting", "method": {"name": "r²SCAN", "program": "dft", "known_error": "Its classing of a given order agreed with a second analysis for all 137 antiferromagnets in our tests, so it is as sure as the calculated order and structure."}, "notes": ["The remaining notes are on the crystal's structure and ground state.", "r²SCAN puts the magnetic metals Cr, Fe and Co too low in energy beside many of their compounds, so one that has been made can seem unstable, most of all where that element is among its competing phases.", "r²SCAN can give a metal moments that are too large, or that the real one lacks, and can choose the wrong order."], "values": {"is_altermagnet": false, "largest_spin_moment_within_a_sphere_μB": 1.31}, "structure": {"cell": {"a": 4.211, "c": 13.707}, "sites": [["Ti", "4e", 0, 0, 0.2495], ["Ti", "8g", 0, 0.5, 0.1106], ["Co", "2a", 0, 0, 0], ["Ni", "2b", 0, 0, 0.5]], "relaxed_in": "r²SCAN", "starting_structure": "a calculated one from the Alexandria database"}, "ground_state": {"method": "r²SCAN", "program": "dft", "energy_above_hull_meV_per_atom": 42, "magnetic_order": "antiferromagnetic"}, "notes_on_the_results": {"notes": ["In the calculated order, spins are parallel out to 5.96 Å, and opposed in all of the Co–Co pairs at 7.47 Å and in none at 8.42 Å. The real crystal's pattern can be another.", "It isn't an altermagnet, since a translation takes one spin's atoms to the other's, which makes the two spins' bands the same at every k-point. None of the orders that were searched is one."]}}